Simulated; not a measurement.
{"formula": "SnO2", "space_group": "P4_2/mnm", "property": "the optical frequencies, with the atoms that move in each", "method": {"name": "lattice dynamics at Γ, starting from the crystal as relaxed in HSE06", "program": "our DFT code", "run_in": "HSE06", "as_run": ["Our DFT code calculated the vibrations at Γ by perturbation theory in HSE06, for the relaxed crystal."], "in_general": "The harmonic frequencies at the zone centre of the primitive cell are calculated in the ground state's own method and magnetic order, for a metal or an insulator. They leave out the longitudinal shift, anharmonicity and the rest of the zone, so they can't show that a crystal is stable. Against 15 or more crystals' measurements, r²SCAN's and HSE06's highest frequency was typically 2 or 3% off, more if soft. Our DFT code gives the force constants, or VASP the forces on displaced atoms, from which our own scripts take them. The scripts impose the crystal's symmetry and the acoustic sum rule, and find the modes."}, "notes": ["Our DFT code calculated the vibrations at Γ by perturbation theory in HSE06, for the relaxed crystal."], "structure": {"cell": {"a": 4.755, "c": 3.189}, "sites": [["Sn", "2a", 0, 0, 0], ["O", "4f", 0.3061, 0.3061, 0]], "relaxed_in": "HSE06", "starting_structure": "a measured one from the Crystallography Open Database"}, "values": {"lowest_optical_vibration_at_Γ_in_cm⁻¹": 129, "highest_vibration_at_Γ_without_the_longitudinal_shift_in_cm⁻¹": 776}, "notes_on_the_results": {"notes": ["Optical vibrations at Γ in cm⁻¹, each with the element that has the largest share of its kinetic energy: 129 (100% O), 153 (92% Sn), 249 (×2, 72% O), 285 (×2, 86% Sn), 385 (100% O), 462 (79% O), 467 (×2, 100% O), 567 (92% O), 599 (×2, 93% O), 623 (100% O), 776 (100% O). In a polar crystal these are the transverse frequencies.", "Each element's frequency in cm⁻¹, if one of its atoms moved in every primitive cell, all in step, with the other atoms held, as a root mean square over sites and directions: Sn 230 and O 486. That leaves out the forces between an atom and its own copies, the nearest 3.2 Å away, so an atom that moved alone could be far faster. The root mean square of all the frequencies at Γ, with the three acoustic ones as zero, is 418 cm⁻¹."]}, "run_times": {"this_calculation": ["Our DFT code, HSE06 DFPT Γ-point phonons with their ground state (6 atoms, 250 k-points): 5.7 min on 16 vCPUs (Intel Xeon)."]}}